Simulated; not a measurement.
{"formula": "PbTe2", "space_group": "Pnnm", "property": "band gap", "method": {"name": "HSE06, without phonons or spin–orbit coupling, but for the values that name the coupling", "program": "dft", "known_error": "In our tests on 56 compounds of Tl, Pb or Bi, HSE06 without spin–orbit coupling missed the measured gap by 0.5 eV on average, and was usually too wide."}, "notes": ["HSE06's band edges were sought on its k-mesh, at points where the ground state's bands lie at or near their edges, and where its own levels pointed to a narrower gap. So a place that symmetry doesn't fix is usually taken from those bands, and is only rough.", "The change that spin–orbit coupling makes to the gap is from HSE06 made self-consistent with it.", "The gap with the coupling is the one to compare with measurement.", "In our tests on 16 gaps under 4 eV, HSE06 with the coupling was 0.2 eV narrower than measured on average, and it can be 1 eV narrower in an ionic crystal.", "Coordinates of k are in the reciprocal axes of the conventional cell."], "caution": "Some of these results are doubtful; see the notes after them.", "structure": {"cell": {"a": 6.124, "b": 7.969, "c": 4.711}, "sites": [["Pb", "2a", 0, 0, 0], ["Te", "4g", 0.1666, 0.3838, 0]], "relaxed_in": "r²SCAN+rVV10", "starting_structure": "a calculated one from the Alexandria database"}, "values": {"band_gap_eV": 0.64, "gap_type": "indirect", "valence_top_at": "near k = (0, 0, 0.04)", "conduction_bottom_at": "near k = (0.44, 0, 0)", "least_direct_gap_eV": 0.92, "least_direct_gap_at": "near k = (0.33, 0, 0.29)", "band_gap_with_spin_orbit_eV": 0.14, "gap_type_with_spin_orbit": "direct, or nearly so", "least_direct_gap_with_spin_orbit_eV": 0.14}, "ground_state": {"method": "r²SCAN+rVV10", "program": "dft", "energy_above_hull_meV_per_atom": 108, "band_gap_eV": 0.37, "band_gap_with_spin_orbit_eV": 0.0, "magnetic_order": "none"}, "notes_on_the_results": {"notes": ["In so narrow a gap the coupling may have inverted the bands, which this calculation doesn't check.", "The remaining notes are on the crystal's structure and ground state.", "Another structure of this formula, one built by analogy with a form of PbSe₂, in space group I4/mcm, lies 58 meV per atom below the crystal."]}, "run_times": {"this_property": ["HSE06 single point with band energies, 3 runs (6 atoms): from 19 s (32 k-points, bands at 8 k-points) to 36 s (90 k-points, bands at 11 k-points) on 16 vCPUs (AMD EPYC), summing to 77 s.", "HSE06+SOC single point with band energies, 4 runs (6 atoms, 54 k-points): from 2.2 min (bands at 3 k-points) to 3.0 min (bands at 5 k-points) on 16 vCPUs (AMD EPYC), summing to 10 min.", "Together these used 3.1 vCPU-hours."]}}